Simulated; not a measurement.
{"formula": "Ba3Au2Ge4", "space_group": "C2/m", "property": "relaxed structure and formation energy", "method": {"name": "r²SCAN", "program": "our DFT code", "known_error": "On alloys and other crystals with few anions or none in our tests, it missed measured formation enthalpies by 0.05 eV per atom and volumes by 1.5% on average. Its competing phases and elements may have used any of our builds. Put on one zero, their energies agreed within 0.13 meV per atom in nine of ten, but about one magnetic run in fifty ended in another state."}, "notes": ["A learned potential took the relaxation's first steps, and DFT finished it. No distortion of lower symmetry was looked for, except any that an order of spins or orbitals brings, so the crystal may be unstable against one.", "The values with spin–orbit coupling rest on a further run, with no atom moved. All the others leave it out. In our tests on six compounds, our DFT code and VASP differed by 0.01 eV per atom on average in the coupling's effect on the formation energy.", "The hull is built from a list of measured and predicted phases of these elements, in the same method. Most of those were relaxed by a learned potential and then loosely by DFT, which in a few left the potential's cell as it was.", "In our tests the cohesive energies of 22 transition metals missed by 0.4 eV per atom on average, and a compound carries its elements' errors in proportion.", "The states at the Fermi level are averaged over about 0.1 eV.", "A label such as Ba1 counts that element's sites, in the structure's order.", "The formation energy is relative to bcc Ba, fcc Au and diamond Ge.", "Our list of phases has no other structure of this formula, so none was compared."], "values": {"formation_energy_eV_per_atom": -0.722, "energy_above_hull_meV_per_atom": 19, "cohesive_energy_eV_per_atom": 3.89, "band_gap_eV": 0.0, "states_at_fermi_level_per_eV_per_atom": 0.55, "unenhanced_sommerfeld_coefficient_mJ_per_K2_per_mol_of_atoms": 1.29, "density_g_per_cm3": 7.16, "volume_Å3_per_atom": 28.23, "magnetic_order": "none", "formation_energy_with_spin_orbit_eV_per_atom": -0.732, "band_gap_with_spin_orbit_eV": 0.0, "states_at_fermi_level_with_spin_orbit_per_eV_per_atom": 0.55, "dimensions_of_bonding": 3, "is_polar": false, "nearest_neighbours_Å": {"Ge–Ge": 2.5, "Au–Ge": 2.56, "Ba–Ge": 3.51, "Ba–Au": 3.54}, "neighbours": {"Ba1": "4 Au at 3.57 Å and 8 Ge (6 at 3.57 and 2 at 3.58 Å)", "Ba2": "8 Ge at 3.51 to 3.61 Å and 4 Au (2 at 3.54 and 2 at 3.59 Å)", "Au": "3 Ge (2 at 2.56 and 1 at 2.58 Å) and 6 Ba (2 at 3.54, 2 at 3.57 and 2 at 3.59 Å)", "Ge1": "1 Ge at 2.50 Å, 2 Au at 2.56 Å and 6 Ba (2 at 3.56, 3 at 3.57 and 1 at 3.60 Å)", "Ge2": "1 Au at 2.58 Å, 2 Ge at 2.62 Å and 6 Ba at 3.51 to 3.61 Å"}, "lowest_mixture_of_other_formulas": [{"formula": "Ba2AuGe3", "space_group": "Fmmm", "share_of_atoms": 0.889, "formation_energy_eV_per_atom": -0.731, "structure_is_from": "OQMD"}, {"formula": "BaAu2", "space_group": "P6/mmm", "share_of_atoms": 0.111, "formation_energy_eV_per_atom": -0.816, "structure_is_from": "the Materials Project"}], "energy_above_that_mixture_meV_per_atom": 19}, "structure": {"cell": {"a": 12.561, "b": 4.446, "c": 9.141, "beta": 95.42}, "sites": [["Ba", "2a", 0, 0, 0], ["Ba", "4i", 0.3319, 0, 0.3329], ["Au", "4i", 0.3924, 0, 0.7189], ["Ge", "4i", 0.0528, 0, 0.3909], ["Ge", "4i", 0.2776, 0, 0.9383]], "relaxed_in": "r²SCAN", "before_relaxation": {"source": "a calculated one from the Alexandria database", "space_group": "C2/m", "cell": {"a": 12.647, "b": 4.504, "c": 9.203, "beta": 95.46}, "sites": [["Ba", "2a", 0, 0, 0], ["Ba", "4i", 0.3321, 0, 0.3329], ["Au", "4i", 0.3927, 0, 0.7197], ["Ge", "4i", 0.0514, 0, 0.389], ["Ge", "4i", 0.2756, 0, 0.9378]]}}, "notes_on_the_results": {"notes": ["The relaxed crystal is itself among the listed phases, one from Alexandria.", "No moments survive from a start with parallel spins."]}, "run_times": {"relaxation_and_ground_state": ["The learned potential PET-MAD, first guess at the structure, which DFT may not use (9 atoms): 15 s on 4 vCPUs (AMD EPYC).", "Our DFT code, r²SCAN single point, 2 runs (9 atoms): 15 s (50 k-points, spin-polarised) and 15 s (128 k-points, light settings) on 4 vCPUs (AMD EPYC).", "Our DFT code, r²SCAN single point, 2 runs (9 atoms): 8 s (128 k-points, spin-polarised, light settings) and 14 s (384 k-points) on 16 vCPUs (AMD EPYC).", "Our DFT code, r²SCAN relaxation, 2 runs (9 atoms): 12 s (162 k-points, 5 steps) and 22 s (384 k-points, 4 steps) on 16 vCPUs (AMD EPYC).", "Our DFT code, r²SCAN single point with band energies (9 atoms, 200 k-points, bands at 252 k-points): 14 s on 16 vCPUs (AMD EPYC).", "Our DFT code, r²SCAN single point with density of states (9 atoms, 96 k-points, 768-point k-mesh for the density of states): 16 s on 16 vCPUs (AMD EPYC).", "Our DFT code, r²SCAN+SOC single point with density of states (9 atoms, 96 k-points, 768-point k-mesh for the density of states): 49 s on 16 vCPUs (AMD EPYC).", "Together these used 39 vCPU-minutes."]}}